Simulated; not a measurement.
{"formula": "Cs4UO2(CO3)3", "space_group": "C2/c", "property": "effective masses", "method": {"name": "r²SCAN without spin–orbit coupling or phonons, as the bare bands' conductivity masses, averaged over each edge's carriers at 300 K", "program": "The DFT code and BoltzTraP2 26.3.1"}, "notes": ["A carrier's mass is the harmonic mean over directions.", "The distance to the next band is the least at one k-point, among the states within 0.1 eV of the edge.", "A density-of-states mass gives the effective density of states at 300 K, and can lie under the conductivity mass where a band isn't parabolic.", "Values are capped at 50 mₑ. A heavier mass is only rough, and the interpolation's noise can make it far too light.", "In reality an actinide's 5f bands are much changed by spin–orbit coupling and by correlation, which are left out, so the figures for any edge that is made of them are only a rough guide.", "Coordinates of k are in the reciprocal axes of the conventional cell.", "The remaining notes are on the crystal's structure and ground state.", "Where empty 5f levels set the gap, that in r²SCAN can be far narrower than a hybrid functional's, and we haven't tested it against measurement.", "With spin–orbit coupling a gap in r²SCAN is usually too narrow, so it needn't be nearer the real one than the gap without."], "caution": "Some of these results are doubtful; see the notes after them.", "structure": {"cell": {"a": 11.592, "b": 9.636, "c": 12.979, "beta": 93.67}, "sites": [["Cs", "8f", 0.1073, 0.1727, 0.0394], ["Cs", "8f", 0.1855, 0.3325, 0.3461], ["U", "4e", 0, 0.685, 0.25], ["C", "4e", 0, 0.9847, 0.25], ["C", "8f", 0.1151, 0.4609, 0.5933], ["O", "4e", 0, 0.115, 0.25], ["O", "8f", 0.038, 0.0888, 0.6747], ["O", "8f", 0.0579, 0.4742, 0.1622], ["O", "8f", 0.0923, 0.3282, 0.5865], ["O", "8f", 0.1435, 0.3152, 0.8158], ["O", "8f", 0.1877, 0.4808, 0.0407]], "relaxed_in": "r²SCAN", "starting_structure": "a calculated one from the Materials Project"}, "values": {"electron_mass_mₑ": "over 50", "electron_masses_by_direction_mₑ": {"at 2° from c": "over 50", "along b": "over 50", "at 2° from the normal to the bc plane": "over 50"}, "electron_density_of_states_mass_mₑ": 49, "effective_density_of_conduction_states_at_300_K_per_cm3": 8.7e+21, "conduction_bottom_at": "zone-boundary point k = (1, 0, 0)", "distance_to_the_next_conduction_band_eV": 0.0, "hole_mass_mₑ": "over 50", "hole_masses_by_direction_mₑ": {"along b": 24, "at 2° from [10−1]": "over 50", "at 8° from [101]": "over 50"}, "hole_density_of_states_mass_mₑ": 20, "effective_density_of_valence_states_at_300_K_per_cm3": 2.2e+21, "valence_top_at": "zone-boundary point k = (0.5, 0.5, 0)", "distance_to_the_next_valence_band_eV": 0.0}, "ground_state": {"method": "r²SCAN", "program": "dft", "energy_above_hull_meV_per_atom": 0, "magnetic_order": "none"}, "notes_on_the_results": {"notes": ["The conduction band comes within 0.02 eV of its bottom at the zone-boundary point k = (0.5, 0.5, 0) too.", "Electrons, whose edge lies at the zone-boundary point k = (1, 0, 0): 1300 mₑ at 2° from c, 16000 along b and 18000 at 2° from the normal to the bc plane, with a harmonic mean of 3300. Their band comes within 0.02 eV of that edge at the zone-boundary point k = (0.5, 0.5, 0), where the gap counts as direct. Their density-of-states mass, with all bands and valleys, is 49.5 mₑ. Two bands meet at the edge, to within 5 meV.", "Holes, whose edge lies at the zone-boundary point k = (0.5, 0.5, 0): 23.6 mₑ along b, 83 at 2° from [10−1] and 240 at 8° from [101], with a harmonic mean of 51. Their density-of-states mass, with all bands and valleys, is 19.9 mₑ. At the edge's own wavevector, the next band lies 0.04 eV lower. Among the states within 0.1 eV of the edge, that vertical distance falls to zero.", "A check of the slopes at some points suggests that the interpolation makes the electrons about 13% too heavy.", "A check of the slopes at some points suggests that the interpolation makes the holes about 11% too heavy."], "on_the_method": {"known_error": "We have no test on bands as narrow as its electrons' and holes', whose masses depend strongly on the functional, and whose real carriers often hop as small polarons."}}, "run_times": {"this_property": ["r²SCAN single point with band energies, 5 runs (38 atoms, 16 k-points): from 16 s (bands at 1 k-point) to 2.4 min (bands at 320 k-points) on 16 vCPUs (AMD EPYC), summing to 5.9 min.", "BoltzTraP2, band interpolation and Boltzmann transport (38 atoms, 12 bands, 56 irreducible k-points): 4 s on 4 vCPUs (AMD EPYC).", "Together these used 94 vCPU-minutes."]}}